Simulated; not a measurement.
{"formula": "Pd2AgAu", "space_group": "I4/mmm", "property": "optical response and colour of a metal", "method": {"name": "r²SCAN", "program": "dft", "known_error": "In our tests on 21 metals, its reflectance near 633 nm missed the measured one by 4 percentage points in the median, but by 19 to 28 in copper, TiN and AuAl₂, and in an earlier test by 38 in VN."}, "notes": ["The spectrum is that of independent particles, without local fields or spin–orbit coupling. The free electrons' damping isn't calculated, but taken as 0.1 eV. The transitions between bands are smeared by 0.1 eV, and their lifetimes, which would smooth peaks and dips, are left out.", "A reflectance is a flat surface's at normal incidence, and the colour is that of its mirror reflection in daylight. They and ε are means over polarisations. The film is free-standing and has that mean ε, and the sunlight is AM1.5G. The sphere is far smaller than the wavelength, and a value for a range is a mean over photon energy.", "r²SCAN puts the filled d bands of Ag and Au too high, so any transitions from them begin too low, in a true metal by some tenths of an eV.", "The lowest plasmon is taken as the first energy at which ε₁ rises through zero with an ε₂ under 2, or under 5 if that zero is sharp. The strongest peak of energy loss can lie far higher. Over 8 eV ε₁ often grazes zero, so the plasmon can be many eV wide, and another zero could have counted. Its energy hasn't been tested against measurement."], "structure": {"cell": {"a": 4.018, "c": 7.964}, "sites": [["Pd", "4d", 0, 0.5, 0.25], ["Ag", "2a", 0, 0, 0], ["Au", "2b", 0, 0, 0.5]], "relaxed_in": "r²SCAN", "starting_structure": "a calculated one from the Alexandria database"}, "values": {"unscreened_plasma_energy_of_free_electrons_eV": 5.76, "least_unscreened_plasma_energy_over_polarisations_eV": 5.65, "polarisation_of_plasmon_and_onset": "none, as they are those of the mean ε", "lowest_plasmon_eV": 22.12, "interband_onset_eV": null, "reflectance_percent": {"450 nm": 50, "550 nm": 57, "633 nm": 59, "650 nm": 60}, "permittivity_at_633_nm": {"ε1": -6.2, "ε2": 16}, "interband_ε2": {"0.5 eV": 59, "0.75 eV": 30, "1 eV": 25, "1.25 eV": 22, "1.5 eV": 18, "2 eV": 15, "3 eV": 11, "5 eV": 5.0}, "plasmonic_quality_−ε1/ε2_at_633_nm": 0.4, "colour_CIELAB": {"L*": 80, "a*": 0, "b*": 6, "C*": 6}, "sunlight_absorbed_by_an_opaque_piece_percent": 35, "daylight_through_a_10_nm_film_percent": 30, "width_of_hyperbolic_range_eV": 0.0, "absorption_of_a_small_sphere_in_water_um2_per_um3": {"400 to 700 nm": 21, "700 to 1350 nm": 5.5}, "mean_interband_ε2_from_800_to_2500_nm": 28}, "ground_state": {"method": "r²SCAN", "program": "dft", "energy_above_hull_meV_per_atom": 11, "magnetic_order": "none"}, "notes_on_the_results": {"notes": ["The free electrons' plasma energy is 5.76 eV (5.7 across c and 6.0 along c). The mean ε₁ first rises through zero at 6.74 eV, but with an ε₂ of 3.1 that is too damped to count as a plasmon. With such a loss a zero counts only if its width is under a fifth of its energy, and this one's width is more than that energy. The lowest zero that is sharp, or has little loss, is the plasmon at 22.12 eV.", "The mean ε₂ of the transitions between bands is already over 1 at 0.3 eV, the lowest energy that is looked at, so no onset is given. A clear window, in which it stays under 1 just above the plasmon, is looked for only where the plasmon lies under 5 eV.", "The absorption of a small sphere of it in water has no strong, clear peak between 0.5 and 5 eV, but rises to 91 μm² per μm³ by 5 eV. The sphere's plasmon needs ε₁ near −3.5 and a small ε₂.", "The remaining notes are on the crystal's structure and ground state.", "The crystal lies 11 meV per atom above another structure of this formula, one built by analogy with a form of LiPd₂Au, in space group Imma."]}, "run_times": {"this_property": ["r²SCAN single point with independent-particle optics (4 atoms, 972 k-points, 486-point k-mesh for the optics, 68 bands, k·p interpolation between the k-points): 50 s on 4 vCPUs (Intel Xeon)."]}}